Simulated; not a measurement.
{"formula": "K3AlF6", "space_group": "I4/m", "property": "relaxed structure and ground state", "method": {"name": "vdW-DF2", "program": "VASP 6.6.1", "in_general": "The crystal is relaxed with density functional theory in VASP, a plane-wave PAW code, using vdW-DF2, a nonlocal van der Waals functional, with spin. DFT starts from a learned potential's guess (PET-MAD or PET-OMat) where that lies near the starting structure, and from the starting structure too where the guess goes far. A few collinear magnetic orders are tried wherever a moment survives, and the relaxation keeps the starting symmetry unless such an order lowers it. All this is at 0 K, for perfectly ordered crystals, without zero-point energy, spin–orbit coupling or a Hubbard U. VASP gives the energies, forces and stresses, and our own optimiser moves the atoms and the cell, with the stress corrected for the finite cutoff.", "caveats": ["This is β-K₃AlF₆, which is stable only when hot. The form at room temperature is a far larger superstructure, with other rotations of the AlF₆ octahedra."]}, "structure": {"cell": {"a": 13.489, "c": 8.735}, "sites": [["K", "2a", 0, 0, 0], ["K", "4d", 0, 0.5, 0.25], ["K", "8h", 0.2353, 0.4097, 0], ["K", "16i", 0.1041, 0.2169, 0.23], ["Al", "2b", 0, 0, 0.5], ["Al", "8h", 0.0923, 0.6968, 0], ["F", "4e", 0, 0, 0.2902], ["F", "8h", 0.035, 0.3574, 0], ["F", "8h", 0.0347, 0.8196, 0], ["F", "8h", 0.1461, 0.5735, 0], ["F", "8h", 0.2178, 0.7553, 0], ["F", "8h", 0.3765, 0.5635, 0], ["F", "16i", 0.094, 0.6987, 0.2132]], "relaxed_in": "vdW-DF2", "starting_structure": "a calculated one from the Materials Project", "before_relaxation": {"space_group": "I4/m", "cell": {"a": 13.239, "c": 8.56}, "sites": [["K", "2a", 0, 0, 0], ["K", "4d", 0, 0.5, 0.25], ["K", "8h", 0.2368, 0.412, 0], ["K", "16i", 0.1064, 0.2148, 0.226], ["Al", "2b", 0, 0, 0.5], ["Al", "8h", 0.0927, 0.6957, 0], ["F", "4e", 0, 0, 0.2902], ["F", "8h", 0.0385, 0.3467, 0], ["F", "8h", 0.0479, 0.8236, 0], ["F", "8h", 0.1353, 0.5682, 0], ["F", "8h", 0.2222, 0.7432, 0], ["F", "8h", 0.3762, 0.5618, 0], ["F", "16i", 0.0942, 0.6976, 0.2126]]}}, "values": {"volume_Å3_per_atom": 15.89, "density_g_per_cm3": 2.7, "formation_energy_eV_per_atom": -3.477, "band_gap_eV": 6.3, "least_direct_gap_eV": 6.3, "magnetic_order": "none"}, "notes_on_the_results": {"notes": ["Relaxed K₃AlF₆: space group I4/m, 50 atoms in the primitive cell, 15.89 Å³ per atom, 2.70 g/cm³", "Neighbours: K1 has 6 F (4 at 2.48 and 2 at 2.54 Å) [KF₆ octahedron]. K2 has 12 F (4 at 2.95, 4 at 2.98 and 4 at 3.10 Å) [KF₁₂ cuboctahedron]. K3 has 7 F at 2.52 to 2.82 Å [distorted KF₇ pentagonal bipyramid]. K4 has 11 F at 2.73 to 3.34 Å. Al1 and Al2 have 6 F at 1.82 to 1.87 Å [AlF₆ octahedron]. F1 and F4 have 1 Al at 1.82 to 1.83 Å and 5 K (1 at 2.52 to 2.54 and 4 at 3.02 to 3.29 Å). F2 has 1 Al at 1.87 Å and 5 K (1 at 2.79, 2 at 2.91 and 2 at 2.95 Å). F3 has 1 Al at 1.83 Å and 5 K (1 at 2.48, 2 at 2.79 and 2 at 3.34 Å). F5 has 1 Al at 1.87 Å and 5 K (1 at 2.59, 2 at 2.76 and 2 at 3.24 Å). F6 has 1 Al at 1.87 Å and 4 K (2 at 2.73, 1 at 2.75 and 1 at 2.82 Å). F7 has 1 Al at 1.86 Å and 5 K (1 at 2.55 and 4 at 2.90 to 3.14 Å). The shortest K–Al distance is 3.52 Å and K–K 3.58 Å.", "Formation energy: −3.477 eV per atom, from bcc K (space group Im-3m), fcc Al (space group Fm-3m) and F₂ molecules.", "Magnetism: no moments survive from a start with parallel spins.", "Band gap (vdW-DF2): 6.30 eV, direct, at Γ."]}, "run_times": {"this_calculation": ["The learned potential PET-MAD, first guess at the structure, which DFT may not use (50 atoms): 13 s on 4 vCPUs (Intel Xeon).", "VASP, vdW-DF2 single point, 2 runs (50 atoms): 4.6 min (2×2×2 k-mesh, spin-polarised, light settings) and 5.6 min (32 k-points) on 32 vCPUs (AMD EPYC).", "The learned potential PET-OMat, finite-difference Hessian to precondition DFT's relaxation (50 atoms): 12 s on 4 vCPUs (Intel Xeon).", "VASP, vdW-DF2 relaxation (50 atoms, 2×2×2 k-mesh, 8 steps): 19 min on 32 vCPUs (AMD EPYC).", "VASP, vdW-DF2 single point with band energies (50 atoms, 3×3×3 k-mesh, bands at 49 k-points): 18 min on 32 vCPUs (AMD EPYC).", "Together these used 25 vCPU-hours."]}}